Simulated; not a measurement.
{"formula": "Ba2LaInSe5", "space_group": "Cmc2_1", "property": "effective masses", "method": {"name": "r²SCAN+rVV10 without spin–orbit coupling or phonons, as the bare bands' conductivity masses, averaged over each edge's carriers at 300 K", "program": "The DFT code and BoltzTraP2 26.3.1", "known_error": "In our tests against HSE06 with spin–orbit coupling, r²SCAN's mean masses were 8% off for the electrons of 12 semiconductors and 13% off for the holes of nine, which were mostly too light."}, "notes": ["A carrier's mass is the harmonic mean over directions.", "The distance to the next band is the least at one k-point, among the states within 0.1 eV of the edge.", "Spin–orbit coupling on its heavy atoms can change the masses markedly.", "The remaining notes are on the crystal's structure and ground state.", "The gap in r²SCAN+rVV10 is typically 20 to 30% too narrow, by our tests."], "structure": {"cell": {"a": 4.371, "b": 19.093, "c": 13.319}, "sites": [["Ba", "4a", 0, 0.1147, 0], ["Ba", "4a", 0, 0.1285, 0.3655], ["La", "4a", 0, 0.2103, 0.6643], ["In", "4a", 0, 0.4501, 0.2454], ["Se", "4a", 0, 0.0451, 0.6343], ["Se", "4a", 0, 0.291, 0.015], ["Se", "4a", 0, 0.3175, 0.3191], ["Se", "4a", 0, 0.3615, 0.6805], ["Se", "4a", 0, 0.4945, 0.9179]], "relaxed_in": "r²SCAN+rVV10", "starting_structure": "a calculated one from the Alexandria database"}, "values": {"electron_mass_mₑ": 0.27, "electron_masses_by_direction_mₑ": {"along a": 0.17, "along c": 0.28, "along b": 0.53}, "electron_density_of_states_mass_mₑ": 0.28, "effective_density_of_conduction_states_at_300_K_per_cm3": 3.7e+18, "conduction_bottom_at": "Γ", "distance_to_the_next_conduction_band_eV": 0.67, "hole_mass_mₑ": 1.1, "hole_masses_by_direction_mₑ": {"along b": 0.46, "along a": 3.0, "along c": 4.3}, "hole_density_of_states_mass_mₑ": 1.5, "effective_density_of_valence_states_at_300_K_per_cm3": 4.8e+19, "valence_top_at": "Γ", "distance_to_the_next_valence_band_eV": 0.0}, "ground_state": {"method": "r²SCAN+rVV10", "program": "dft", "energy_above_hull_meV_per_atom": 3, "magnetic_order": "none"}, "run_times": {"this_property": ["r²SCAN+rVV10 single point with band energies, 6 runs (18 atoms, 20 k-points): from 29 s (bands at 28 k-points) to 2.7 min (bands at 320 k-points) on 16 vCPUs, summing to 10 min.", "BoltzTraP2, band interpolation and Boltzmann transport (18 atoms, 8 bands, 373 irreducible k-points): 14 s on 4 vCPUs (AMD EPYC).", "Together these used 2.7 vCPU-hours."]}}